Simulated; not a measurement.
{"formula": "PrNdH2I4", "space_group": "P-6m2", "property": "band gap", "method": {"name": "HSE06, without phonons or spin–orbit coupling, but for the values that name the coupling", "program": "our DFT code", "known_error": "In our tests on six semiconductors with 4f electrons in the core, HSE06's gap was narrower than the measured one, mostly an edge of absorption, by 0.35 eV on average and by up to 0.6."}, "notes": ["HSE06's band edges were sought on its k-mesh, at points where the ground state's bands lie at or near their edges, and where its own levels pointed to a narrower gap. So a place that symmetry doesn't fix is usually taken from those bands, and is only rough.", "Real 4f levels can lie within the gap, and absorb light below it.", "Coordinates of k are in the reciprocal axes of the conventional cell.", "The remaining notes are on the crystal's structure and ground state.", "Pr and Nd are calculated as trivalent, with their 4f electrons held in the core, so those moments and levels are left out. Their PAW files are pslibrary's, regenerated with an added f projector that was set by agreement with VASP.", "The ground state's values with spin–orbit coupling are our DFT code's without it, plus the changes that VASP finds in r²SCAN, since our DFT code can't add it with our PAW files that hold 4f electrons in the core."], "caution": "The crystal's structure or ground state is in some doubt; see the notes after the results.", "values": {"band_gap_eV": 3.64, "gap_type": "indirect", "valence_top_at": "Γ", "conduction_bottom_at": "near k = (0.14, 0.11, 0)", "least_direct_gap_eV": 3.89, "least_direct_gap_at": "near k = (0.1, 0, 0)", "band_gap_with_spin_orbit_eV": 3.49, "least_direct_gap_with_spin_orbit_eV": 3.76}, "structure": {"cell": {"a": 4.131, "c": 15.557}, "sites": [["Pr", "1a", 0, 0, 0], ["Nd", "1b", 0, 0, 0.5], ["H", "1c", "1/3", "2/3", 0], ["H", "1f", "2/3", "1/3", 0.5], ["I", "2h", "1/3", "2/3", 0.3614], ["I", "2i", "2/3", "1/3", 0.1402]], "relaxed_in": "r²SCAN+rVV10", "starting_structure": "a calculated one from the Open Quantum Materials Database"}, "ground_state": {"method": "r²SCAN+rVV10", "program": "our DFT code", "energy_above_hull_meV_per_atom": 1, "band_gap_eV": 3.19, "band_gap_with_spin_orbit_eV": 3.04, "magnetic_order_without_4f_moments": "none"}, "notes_on_the_results": {"notes": ["The gap with spin–orbit coupling is HSE06's, less the 0.15 eV that the coupling takes from the gap in VASP's r²SCAN on this structure. That is only an estimate, and may be too wide, since VASP's band edges weren't searched for. The least direct gap with it is estimated in the same way. The coupling can't be added in our DFT code, since our PAW files with 4f electrons in the core are only scalar-relativistic.", "The remaining notes are on the crystal's structure and ground state.", "The ground state's band edges weren't searched for again with spin–orbit coupling, so its gap with that may be too wide."]}, "run_times": {"this_property": ["Our DFT code, HSE06 single point with band energies (8 atoms, 50 k-points, bands at 2 k-points): 51 s on 16 vCPUs (Intel Xeon)."]}}